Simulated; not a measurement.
{"formula": "VOF2", "space_group": "P1", "property": "Bader charges", "method": {"name": "r²SCAN+U (U = 1 eV on V), with Bader's analysis of the density", "program": "our DFT code", "known_error": "In our tests on over 100 crystals, our DFT code's and VASP's mean charges of an element differed by 0.01 e in the median, and by about 0.3 e at most, in perchlorates, where our DFT code's match a calculation with all the electrons."}, "notes": ["Sites are numbered by element in the order of the structure's list, and are given only where an element's atoms differ by 0.05 e or more.", "A Bader charge is not an oxidation state: in a salt it's usually smaller, and in an alloy it also counts how the atoms share the space.", "Our own script averages the atoms' charges, and gives any maximum of the density on a bond between two like atoms of a non-metal or metalloid to those atoms.", "The remaining notes are on the crystal's structure and ground state.", "In our tests on five chlorides and bromides, the gap in r²SCAN with a U was up to 1.5 eV too narrow. We have tested no fluoride, whose gap may be several eV too narrow.", "r²SCAN+U can choose the wrong magnetic order, or give one to a crystal that really has none."], "caution": "The crystal's structure or ground state is in some doubt; see the notes after the results.", "values": {"mean_charges_e": {"V": 2.3, "O": -0.89, "F": -0.71}, "charges_of_unlike_sites_e": {"V1": 2.19, "V2": 2.31, "V3": 2.29, "V4": 2.3, "V5": 2.44, "V6": 2.28}, "mean_basin_volumes_Å3": {"V": 7.0, "O": 14.8, "F": 13.8}}, "structure": {"cell": {"a": 5.121, "b": 5.12, "c": 13.101, "alpha": 89.46, "beta": 89.8, "gamma": 60.45}, "sites": [["V", "1a", 0, 0, 0], ["V", "1a", 0.0147, 0.9595, 0.4949], ["V", "1a", 0.3048, 0.3315, 0.8373], ["V", "1a", 0.3417, 0.3588, 0.3287], ["V", "1a", 0.6331, 0.6385, 0.6662], ["V", "1a", 0.693, 0.6684, 0.1625], ["O", "1a", 0.0876, 0.679, 0.4187], ["O", "1a", 0.0996, 0.2494, 0.9134], ["O", "1a", 0.348, 0.74, 0.5876], ["O", "1a", 0.4194, 0.5562, 0.2491], ["O", "1a", 0.5858, 0.4296, 0.7512], ["O", "1a", 0.9014, 0.7495, 0.0879], ["F", "1a", 0.0057, 0.3825, 0.2514], ["F", "1a", 0.249, 0.1001, 0.4227], ["F", "1a", 0.2672, 0.6677, 0.9177], ["F", "1a", 0.3204, 0.9363, 0.0905], ["F", "1a", 0.4218, 1.0027, 0.7434], ["F", "1a", 0.6021, 0.9694, 0.2645], ["F", "1a", 0.6642, 0.2673, 0.4234], ["F", "1a", 0.6775, 0.0667, 0.9126], ["F", "1a", 0.7288, 0.3352, 0.0811], ["F", "1a", 0.7533, 0.9202, 0.5874], ["F", "1a", 0.9235, 0.3355, 0.5871], ["F", "1a", 0.9978, 0.5975, 0.7466]], "relaxed_in": "r²SCAN+U (U = 1 eV on V)", "starting_structure": "a calculated one from the Materials Project"}, "ground_state": {"method": "r²SCAN+U", "program": "our DFT code", "energy_above_hull_meV_per_atom": 26, "magnetic_order": "ferromagnetic", "kind_of_order_is_decided_in_this_method": false}, "notes_on_the_results": {"notes": ["The remaining notes are on the crystal's structure and ground state.", "The crystal lies 26 meV per atom above another structure of this formula, one from our own calculations in space group Cc.", "The magnetic order is undecided, since the lowest states are too close to rank with confidence."]}, "run_times": {"this_property": ["Our DFT code, r²SCAN+U single point with Bader charges (24 atoms, 192 k-points, spin-polarised): 3.7 min on 16 vCPUs (AMD EPYC)."]}}